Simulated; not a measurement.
{"material": "amorphous Ge₅₅Si₄₅ oxide", "nominal_atomic_percent": {"Ge": 18.33, "O": 66.67, "Si": 15.0}, "how_its_cells_were_made": "The learned potential PET-MAD-S 1.6 cooled 6 melts of about 100 atoms (starting temperature 3900 to 4400 K) at 86 to 97 K/ps, with its pressure corrected to DFT's, to 45% of their starting temperature, and then to 300 K in a few ps. VASP, in r²SCAN+rVV10 without spin, then relaxed each glass's atoms and volume at 0 K. Springs kept the hot anions from pairing. So fast a quench leaves more disorder than a real glass has, and the composition may really crystallise or unmix.", "cell": "Number 3 of 6. One cell's values scatter about the glass's.", "atoms_in_the_cell": {"Ge": 19, "O": 68, "Si": 15}, "structure": {"method": "A learned potential's quench, last relaxed in r²SCAN+rVV10 by our DFT code.", "cubic_cell_side_angstrom": 11.688, "positions_angstrom": {"Ge": [[6.08, 9.26, 2.47], [2.6, 6.24, 3.63], [6.67, 2.89, 10.32], [11.57, 7.72, 9.53], [4.05, 5.47, 7.81], [9.95, 0.2, 7.81], [10.05, 3.94, 6.43], [6.39, 3.18, 2.65], [1.56, 1.14, 2.66], [4.62, 0.48, 1.64], [11.18, 10.27, 2.95], [5.67, 6.08, 5.51], [0.6, 3.58, 4.3], [4.94, 10.32, 5.13], [3.74, 3.35, 9.99], [7.72, 2.06, 7.66], [10.3, 10.33, 10.35], [9.3, 6.66, 7.61], [9.69, 2.95, 2.86]], "O": [[9.69, 4.78, 0.25], [8.08, 3.62, 2.71], [10.23, 10.27, 1.35], [0.86, 2.19, 10.55], [9.33, 6.49, 3.33], [3.53, 8.97, 8.12], [4.72, 10.94, 9.35], [1.52, 8.7, 6.43], [6.04, 9.26, 4.23], [5.31, 3.93, 10.49], [10.09, 0.03, 6.11], [7.77, 0.65, 4.78], [7.79, 6.76, 8.48], [10.19, 10.37, 8.6], [8.76, 9.82, 11.03], [7.7, 3.17, 11.65], [1.48, 7.56, 8.88], [11.06, 4.04, 3.13], [9.89, 2.32, 1.24], [6.31, 1.75, 6.68], [6.25, 1.19, 10.26], [9.73, 10.87, 3.77], [1.9, 7.73, 4.02], [5.97, 7.41, 6.58], [3.02, 6.62, 6.98], [3.38, 6.18, 2.05], [1.24, 2.42, 1.53], [10.0, 1.8, 4.12], [0.02, 3.73, 5.95], [0.62, 4.5, 0.13], [6.05, 2.74, 4.31], [1.91, 4.78, 4.18], [5.19, 0.3, 4.66], [1.28, 1.99, 4.18], [4.49, 6.32, 4.16], [9.15, 2.5, 6.76], [11.14, 6.34, 10.45], [8.98, 7.03, 5.93], [8.31, 0.58, 8.35], [11.53, 9.1, 10.58], [9.14, 7.88, 1.17], [3.29, 0.89, 2.67], [2.93, 3.44, 11.5], [10.83, 0.22, 10.85], [9.14, 4.55, 5.07], [5.63, 4.73, 2.23], [5.19, 6.31, 8.84], [5.73, 7.54, 2.05], [3.33, 9.78, 4.84], [0.54, 11.54, 2.19], [3.1, 4.34, 8.7], [5.86, 1.77, 1.72], [7.52, 9.83, 1.73], [10.46, 7.79, 8.19], [0.75, 10.14, 4.32], [11.3, 6.45, 1.48], [5.0, 4.79, 6.47], [5.35, 10.37, 6.81], [7.36, 3.33, 8.77], [4.91, 10.47, 2.01], [11.15, 1.32, 8.44], [9.96, 2.66, 10.34], [9.95, 5.04, 7.77], [7.03, 5.91, 4.46], [3.83, 1.72, 9.38], [11.0, 8.48, 3.07], [4.13, 0.42, 11.66], [6.08, 8.8, 8.78]], "Si": [[4.98, 6.18, 2.48], [2.36, 7.99, 7.61], [11.14, 1.58, 10.04], [6.35, 1.35, 5.1], [6.3, 7.31, 8.2], [1.38, 3.1, 0.1], [1.83, 9.14, 4.89], [4.91, 9.79, 8.25], [10.21, 7.36, 2.28], [8.66, 6.04, 4.69], [11.11, 5.55, 0.16], [4.73, 0.61, 10.17], [9.32, 3.23, 0.02], [9.38, 0.41, 4.71], [8.9, 9.47, 0.94]]}}, "density": {"method": "The volume that VASP's r²SCAN+rVV10 gave after the learned potential's quench.", "known_error": "It was 4% from the measured density (root mean square) in 45 oxide glasses and dense films.", "g_per_cm3": 3.0}, "thermal_conductivity": {"method": "Calculated by the harmonic theory of Allen and Feldman, in r²SCAN+rVV10 without spin, by our plane-wave PAW DFT code. That relaxed the cell's atoms again at its volume, to 0.003 eV/Å, and found its force constants by perturbation theory, at 500 eV and Γ. They were interpolated to 4×4×4 wavevectors, with the long-ranged forces of the Born charges. A mode's diffusivity sums its couplings to the others by the heat flux, and we gave that sum's delta function a Gaussian's standard deviation of 1.3 meV, which is four spacings of the lower half of the modes. The modes have Bose–Einstein statistics, and the structure is frozen at every temperature. Anharmonicity, the long free paths of sound waves, any electrons' heat and a film's interfaces are left out.", "known_error": "It usually reads low, and it failed its check on films. For about 55 bulk oxide glasses at room temperature, it gave a median 0.8 of the measured value, and 0.65 to 1.1 for eight in ten. About a quarter of those were measured as diffusivities, which we multiplied by our own heat capacities. For 19 oxide and nitride films the median was 0.8 too, but that range was 0.5 to 1.6, and it predicted the changes between one laboratory's films no better than assuming none. In–Zn and In–Ga–Zn oxides read 0.45 to 0.75, and no oxide of Hf or Zr could be checked. Other temperatures are nearly unchecked, and the cold values can be much lower still, as Si₃N₄'s was at 100 K.", "at_300_k_w_per_m_k": 0.673, "along_x_y_and_z_at_300_k_w_per_m_k": [0.659, 0.731, 0.629], "by_temperature_w_per_m_k": {"100 K": 0.422, "150 K": 0.533, "200 K": 0.598, "250 K": 0.641, "300 K": 0.673, "400 K": 0.716, "500 K": 0.744, "600 K": 0.761}}, "dielectric_response": {"method": "Perturbation theory in r²SCAN+rVV10 by our DFT code, on a shifted 2×2×2 mesh, with the ions' part from the harmonic modes at Γ. One soft mode can dominate that part in a cell.", "known_error": "These weren't themselves checked against measurements. In 356 oxide cells both constants were a median 2% above those of a method in VASP, whose static constant erred by about 25% against measured oxides. That one was 1.6 to 1.8 times too high for five of nine films with much La or Zr, and only 0.4 to 0.6 of the four highest measured constants, those of Nb₂O₅, SrTa₂O₆, LaLuO₃ and a bismuth borate.", "electronic_dielectric_constant": 2.39, "static_dielectric_constant": 4.72, "mean_born_charges_e": {"Ge": 3.25, "O": -1.63, "Si": 3.27}}, "run_times": ["r²SCAN+rVV10 relaxation, perturbation theory with a field and Allen–Feldman sums in our DFT code (102 atoms): 585 s on 16 vCPUs (AMD EPYC)."]}